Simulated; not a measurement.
{"formula": "MgCd4O5", "space_group": "I4/m", "property": "spin–orbit splittings at the band edges", "method": {"name": "r²SCAN with spin–orbit coupling", "program": "dft", "known_error": "In our tests on 11 semiconductors with no atom heavier than tellurium, r²SCAN's split-off energies were typically 5% under the measured ones (in Carrier and Wei, arXiv:cond-mat/0403409), while its gaps are usually too narrow, and its spin splittings have had only one test against measurement (Sakano et al., arXiv:1205.3005)."}, "notes": ["The bands, and so the gap, were made self-consistent with spin–orbit coupling, with no atom moved.", "The crystal has an inversion, which with time reversal keeps every level twofold, so no band's spins are split.", "Coordinates of k are in the reciprocal axes of the conventional cell.", "The remaining notes are on the crystal's structure and ground state.", "The gap of an oxide of Zn, Cd, In or tetravalent Sn in r²SCAN is often half the real one."], "structure": {"cell": {"a": 7.316, "c": 4.623}, "sites": [["Mg", "2a", 0, 0, 0], ["Cd", "8h", 0.2016, 0.4023, 0], ["O", "2b", 0, 0, 0.5], ["O", "8h", 0.0878, 0.7193, 0]], "relaxed_in": "r²SCAN", "starting_structure": "a calculated one from the Alexandria database"}, "values": {"r²SCAN_gap_without_the_coupling_eV": 0.54, "r²SCAN_gap_with_the_coupling_eV": 0.54, "valence_top_at": "near k = (0.5, 0.46, 0.46)", "conduction_bottom_at": "Γ", "valence_spin_splitting_meV": 0, "valence_spin_splitting_coefficient_α_eV_Å": 0, "conduction_spin_splitting_meV": 0, "conduction_spin_splitting_coefficient_α_eV_Å": 0}, "ground_state": {"method": "r²SCAN", "program": "dft", "energy_above_hull_meV_per_atom": 45, "magnetic_order": "none"}, "notes_on_the_results": {"notes": ["Without the coupling, neither edge is a threefold level that lies clear of the other bands, so no split-off energy is given."]}, "run_times": {"this_property": ["r²SCAN+SOC single point with band energies (10 atoms, 160 k-points, with a search for the band edges over many further k-points): 11 s on 16 vCPUs (AMD EPYC)."]}}